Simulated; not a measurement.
{"formula": "Ba6IrAg", "space_group": "P-31c", "property": "orbital make-up of the electronic states", "method": {"name": "r²SCAN, with Löwdin's projections of the states", "program": "our DFT code", "known_error": "In our tests on 61 crystals, our DFT code and VASP agreed within 0.05 eV on a centre and 1 point on a share nine times in ten, but another choice of orbitals often changes a share by 10 to 60% of itself, and typically moves a centre by 0.1 eV, or by 0.3 for an early metal's d and 0.7 for a metal's p."}, "notes": ["Our DFT code projects the states on free atoms' orbitals, made orthogonal by Löwdin's method, and our own script averages over energy, so counts and shares are approximate.", "The values leave out spin–orbit coupling.", "The remaining notes are on the crystal's structure and ground state.", "r²SCAN can give a metal moments that are too large, or that the real one lacks, and can choose the wrong order."], "caution": "Some of these results are doubtful; see the notes after them.", "values": {"filled_shells": null, "shares_at_the_fermi_level_percent": null}, "structure": {"cell": {"a": 7.923, "c": 15.257}, "sites": [["Ba", "12i", 0.0013, 0.3144, 0.6172], ["Ir", "2b", 0, 0, 0], ["Ag", "2c", "1/3", "2/3", 0.25]], "relaxed_in": "r²SCAN", "starting_structure": "a calculated one from the Alexandria database"}, "ground_state": {"method": "r²SCAN", "program": "our DFT code", "energy_above_hull_meV_per_atom": 23, "magnetic_order": "ferromagnetic", "kind_of_order_is_decided_in_this_method": false}, "notes_on_the_results": {"notes": ["A run for this analysis departs from the ground state's: a moment differs by 0.42 μB. So one of the two isn't converged, or they are in different states. For that reason its figures, which follow, don't count as the crystal's values. Filled states per atom, of the shells that this analysis covers, with their centre, and in brackets their mean energies around the 10% and the 90% mark: Ba 5p, 6.0 electrons at −14.40 eV (−14.59 to −14.25); Ir 5d, 8.9 electrons at −2.02 eV (−2.17 to −1.77); Ag 4d, 9.9 electrons at −4.99 eV (−5.02 to −4.97). Energies are from the Fermi level, and states are counted down to −12 eV, or −17 for Ba 5p. A shell may have gaps between its marks, and a little weight in a distant band can pull either one far out.", "A run for this analysis departs from the ground state's: a moment differs by 0.42 μB. So one of the two isn't converged, or they are in different states. For that reason its figures, which follow, don't count as the crystal's values. States at the Fermi level, per eV and per atom of each element: Ba 5d 0.741, Ir 5d 0.102 and Ag 4d 0.015. So the states there are 73% Ba 5d, 2% Ir 5d and 25% in other orbitals. The d shell of Ba is wide enough to take in part of its neighbours' states, so its share can be too high. All the states, of both spins, per eV and atom: 0.765 at the Fermi level. Below it they average 0.925 over 0.3 eV and 0.666 over 1.5 eV, and above it 0.839 and 1.471. Within 1.5 eV of the Fermi level, and averaged over about 0.1 eV, that density is highest (2.32) at +0.90 eV. Unaveraged, it is under 0.002, as in a gap or a very light band, from about −1.62 to −1.32 eV.", "The remaining notes are on the crystal's structure and ground state.", "The magnetic order is undecided, since a rougher run with opposed spins, which are slight within the atomic spheres, ended near or below parallel spins and wasn't followed up."]}, "run_times": {"this_property": ["Our DFT code, r²SCAN single point with density of states, 8 runs (16 atoms, 500-point k-mesh for the density of states, spin-polarised): from 2.5 min (75 k-points) to 11 min (256 k-points) on 16 vCPUs (AMD EPYC), summing to 53 min.", "Of these, the runs added for the analysis of the shells (methods run: r²SCAN) used 7.0 vCPU-hours.", "Of these, the runs added for the analysis of the Fermi level (methods run: r²SCAN) used 7.2 vCPU-hours.", "A calculation may also rest on runs that weren't added for it."]}}